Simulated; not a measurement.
{"formula": "C15H19IN2O4S2", "space_group": "P1", "property": "relaxed structure and formation energy", "method": {"name": "r²SCAN+rVV10", "program": "dft", "known_error": "On molecular and organic crystals with hydrogen in our tests, none with a Hubbard U, it put 14 formation energies 0.1 eV per atom below their measured enthalpies, and made volumes 5% too small, on average. Its competing phases and elements may have used any of our builds. Put on one zero, their energies agreed within 0.13 meV per atom in nine of ten, but about one magnetic run in fifty ended in another state."}, "notes": ["DFT took every step of the relaxation. No distortion of lower symmetry was looked for, except any that an order of spins or orbitals brings, so the crystal may be unstable against one.", "The values with spin–orbit coupling rest on a further run, with no atom moved. All the others leave it out.", "The hull is built from a list of measured and predicted phases of these elements, in the same method. Most of those were relaxed by a learned potential and then loosely by DFT, which in a few left the potential's cell as it was.", "The formation energy leaves out zero-point energy, which matters with so much hydrogen, and in our tests those of compounds rich in N–H bonds lay 0.06 to 0.19 eV per atom below their measured enthalpies.", "The cohesive energy is relative to free atoms, and not to free molecules.", "An organic compound can lie far above the hull and still keep, since its bonds change only over high barriers.", "The groups are judged by their atoms' distances, and leave out bonds to metals.", "A label such as C1 counts that element's sites, in the structure's order.", "The formation energy is relative to graphite, H₂ molecules, O₂ molecules, N₂ molecules, orthorhombic S₈ and solid I₂.", "Our list of phases has no other structure of this formula, so none was compared.", "In a crystal of molecules, the gap in r²SCAN+rVV10 was typically 35 to 45% narrower than by G₀W₀ in our tests.", "With spin–orbit coupling a gap in r²SCAN+rVV10 is usually too narrow, so it needn't be nearer the real one than the gap without."], "values": {"formation_energy_eV_per_atom": -0.225, "energy_above_hull_meV_per_atom": 216, "cohesive_energy_eV_per_atom": 4.61, "band_gap_eV": 2.66, "gap_is_direct": false, "least_direct_gap_eV": 2.72, "density_g_per_cm3": 1.81, "volume_Å3_per_atom": 10.31, "magnetic_order": "none", "formation_energy_with_spin_orbit_eV_per_atom": -0.225, "band_gap_with_spin_orbit_eV": 2.42, "least_direct_gap_with_spin_orbit_eV": 2.48, "covalent_groups_of_non_metals_per_formula_unit": {"C15H19N2O4S2": 1}, "dimensions_of_bonding": 0, "is_polar": true, "nearest_neighbours_Å": {"H–N": 1.03, "C–H": 1.08, "C–O": 1.21, "C–N": 1.33, "C–C": 1.36, "O–S": 1.44, "C–S": 1.68, "H–I": 2.59}, "neighbours": {"C1": "2 C at 1.36 and 1.48 Å and 1 N at 1.39 Å", "C2": "1 H at 1.08 Å, 1 N at 1.33 Å and 1 S at 1.68 Å (N–C–S 112°)", "C3, C5, C12 and C14": "1 H at 1.08 to 1.09 Å and 2 C at 1.38 to 1.40 Å (C–C–C 119 to 121°)", "C4": "3 C (2 at 1.40 and 1 at 1.50 Å)", "C6": "3 H (1 at 1.09 and 2 at 1.10 Å) and 1 C at 1.50 Å", "C7": "1 H at 1.08 Å, 1 C at 1.36 Å and 1 S at 1.71 Å (C–C–S 112°)", "C8": "3 H (1 at 1.08 and 2 at 1.09 Å) and 1 O at 1.44 Å", "C9": "2 O at 1.21 and 1.32 Å (125° apart) and 1 C at 1.52 Å", "C10": "3 H at 1.09 Å and 1 N at 1.46 Å", "C11": "1 H at 1.09 Å, 1 N at 1.45 Å and 2 C at 1.52 and 1.54 Å", "C13": "2 C at 1.39 Å (121° apart) and 1 S at 1.76 Å", "C15": "2 H at 1.09 Å (107° apart) and 2 C at 1.48 and 1.54 Å (C–C–C 115°)", "H1, H2, H3, H4, H5, H6, H7, H8, H9, H10, H11, H12, H13, H14, H15, H16, H17 and H19": "1 C at 1.08 to 1.10 Å", "H18": "1 N at 1.03 Å, facing 1 I at 2.59 Å (N–H···I 170°)", "O1": "2 C at 1.32 and 1.44 Å (116° apart)", "O2 and O4": "1 S at 1.44 Å", "O3": "1 C at 1.21 Å", "N1": "1 H at 1.03 Å, 1 C at 1.45 Å and 1 S at 1.62 Å (C–N–S 122°)", "N2": "3 C (1 at 1.33, 1 at 1.39 and 1 at 1.46 Å)", "S1": "2 C at 1.68 and 1.71 Å (91° apart)", "S2": "2 O at 1.44 Å (121° apart), 1 N at 1.62 Å and 1 C at 1.76 Å", "I": "1 H at 2.59 Å"}, "lowest_mixture_of_other_formulas": [{"formula": "C", "share_of_atoms": 0.331}, {"formula": "H2O", "space_group": "R-3", "share_of_atoms": 0.279, "formation_energy_eV_per_atom": -1.067, "structure_is_from": "the Materials Project"}, {"formula": "NH4I", "space_group": "P4/nmm", "share_of_atoms": 0.14, "formation_energy_eV_per_atom": -0.499, "structure_is_from": "the Materials Project"}, {"formula": "(NH4)2S5", "space_group": "P2_1/c", "share_of_atoms": 0.131, "formation_energy_eV_per_atom": -0.3, "structure_is_from": "the Materials Project"}, {"formula": "CH4", "space_group": "I-43m", "share_of_atoms": 0.087, "formation_energy_eV_per_atom": -0.258, "structure_is_from": "the Materials Project"}, {"formula": "(NH4)2S", "space_group": "Fm-3m", "share_of_atoms": 0.032, "formation_energy_eV_per_atom": -0.377, "structure_is_from": "OQMD"}], "energy_above_that_mixture_meV_per_atom": 216}, "measured": ["The calculation began from the structure of COD 7101127 (Chemical Communications, 2005, doi:10.1039/b414574g).", "Measured: volume 10.76 Å³/atom (193 K, diffraction)."], "structure": {"cell": {"a": 7.135, "b": 7.66, "c": 8.617, "alpha": 80.37, "beta": 72.63, "gamma": 86.94}, "sites": [["C", "1a", 0, 0, 0], ["C", "1a", 0.0014, 0.9627, 0.2675], ["C", "1a", 0.0273, 0.476, 1.0008], ["C", "1a", 0.0358, 0.4359, 0.2836], ["C", "1a", 0.1219, 0.4163, 0.1186], ["C", "1a", 0.1428, 0.3755, 0.4083], ["C", "1a", 0.1691, 0.9069, 0.9921], ["C", "1a", 0.426, 0.2916, 0.6747], ["C", "1a", 0.6759, 0.0934, 0.7151], ["C", "1a", 0.713, 0.1132, 0.2103], ["C", "1a", 0.7532, 0.9743, 0.8427], ["C", "1a", 0.7541, 0.5773, 0.2104], ["C", "1a", 0.842, 0.5537, 0.0478], ["C", "1a", 0.8524, 0.5187, 0.3269], ["C", "1a", 0.9253, 0.0754, 0.8594], ["H", "1a", 0.0458, 0.0744, 0.7459], ["H", "1a", 0.0541, 0.3955, 0.531], ["H", "1a", 0.0969, 0.4664, 0.8724], ["H", "1a", 0.2786, 0.4511, 0.3775], ["H", "1a", 0.2667, 0.3567, 0.0816], ["H", "1a", 0.27, 0.8654, 0.8834], ["H", "1a", 0.1829, 0.2352, 0.4115], ["H", "1a", 0.2693, 0.2953, 0.7355], ["H", "1a", 0.4535, 0.2446, 0.5576], ["H", "1a", 0.4904, 0.4214, 0.6588], ["H", "1a", 0.5979, 0.013, 0.2484], ["H", "1a", 0.6101, 0.6381, 0.2472], ["H", "1a", 0.6354, 0.9512, 0.9585], ["H", "1a", 0.7067, 0.1778, 0.3148], ["H", "1a", 0.6952, 0.2102, 0.1081], ["H", "1a", 0.7853, 0.5376, 0.4537], ["H", "1a", 0.8813, 0.2137, 0.8658], ["H", "1a", 0.9562, 0.797, 0.7116], ["H", "1a", 0.9466, 0.9761, 0.3964], ["O", "1a", 0.5059, 0.1673, 0.7844], ["O", "1a", 0.519, 0.6541, 0.9797], ["O", "1a", 0.7659, 0.1215, 0.5702], ["O", "1a", 0.7715, 0.4914, 0.7853], ["N", "1a", 0.815, 0.8058, 0.7874], ["N", "1a", 0.9051, 0.0274, 0.1601], ["S", "1a", 0.2112, 0.8604, 0.1798], ["S", "1a", 0.7213, 0.6198, 0.8959], ["I", "1a", 0.3274, 0.809, 0.5542]], "relaxed_in": "r²SCAN+rVV10", "before_relaxation": {"source": "a measured one from the Crystallography Open Database", "space_group": "P1", "cell": {"a": 7.269, "b": 7.762, "c": 8.726, "alpha": 80.62, "beta": 72.3, "gamma": 85.31}, "sites": [["C", "1a", 0, 0, 0], ["C", "1a", 0.006, 0.9592, 0.2624], ["C", "1a", 0.0322, 0.4736, 0.9989], ["C", "1a", 0.0441, 0.4382, 0.2756], ["C", "1a", 0.1259, 0.4159, 0.1144], ["C", "1a", 0.1482, 0.3779, 0.3999], ["C", "1a", 0.1693, 0.9097, 0.9883], ["C", "1a", 0.4449, 0.3005, 0.6773], ["C", "1a", 0.6805, 0.0859, 0.7181], ["C", "1a", 0.7153, 0.111, 0.2159], ["C", "1a", 0.7568, 0.9737, 0.8463], ["C", "1a", 0.7647, 0.582, 0.2061], ["C", "1a", 0.8499, 0.5557, 0.0445], ["C", "1a", 0.8608, 0.5251, 0.3194], ["C", "1a", 0.9205, 0.0756, 0.8644], ["H", "1a", 0.0251, 0.0831, 0.7635], ["H", "1a", 0.071, 0.2962, 0.4852], ["H", "1a", 0.0903, 0.4579, 0.8912], ["H", "1a", 0.1707, 0.4766, 0.4446], ["H", "1a", 0.2471, 0.3606, 0.0831], ["H", "1a", 0.2513, 0.878, 0.8917], ["H", "1a", 0.2696, 0.3224, 0.3495], ["H", "1a", 0.33, 0.357, 0.7388], ["H", "1a", 0.4144, 0.2418, 0.5999], ["H", "1a", 0.5397, 0.3862, 0.6211], ["H", "1a", 0.6208, 0.0487, 0.1923], ["H", "1a", 0.6436, 0.6376, 0.2367], ["H", "1a", 0.6537, 0.9567, 0.9498], ["H", "1a", 0.6815, 0.1122, 0.331], ["H", "1a", 0.7189, 0.2289, 0.1607], ["H", "1a", 0.8045, 0.544, 0.4265], ["H", "1a", 0.8725, 0.1937, 0.8801], ["H", "1a", 0.9191, 0.8029, 0.7058], ["H", "1a", 0.9641, 0.9675, 0.3729], ["O", "1a", 0.5209, 0.1746, 0.7862], ["O", "1a", 0.5352, 0.6615, 0.976], ["O", "1a", 0.7617, 0.1009, 0.575], ["O", "1a", 0.786, 0.4998, 0.7838], ["N", "1a", 0.8256, 0.8059, 0.794], ["N", "1a", 0.9067, 0.0242, 0.1602], ["S", "1a", 0.2153, 0.8604, 0.1711], ["S", "1a", 0.7336, 0.6252, 0.8949], ["I", "1a", 0.3217, 0.8118, 0.5472]]}}, "notes_on_the_results": {"notes": ["The strongest bonds, judged by their lengths, form separate C₁₅H₁₉O₄N₂S₂ groups and single I atoms, and the shortest contact between those is H–H at 2.03 Å. That joins two of one kind of part, and not parts of different kinds. Between atoms other than H it is O–S at 2.93 Å.", "No moments survive from a start with parallel spins.", "The band gap is indirect, from a point near k = (0.33, 0, −0.25) to the zone-boundary point k = (0, 0.5, 0). The least direct gap lies at the zone-boundary point k = (0, 0.5, 0.5). Here k is in the reciprocal axes of the conventional cell."]}, "run_times": {"relaxation_and_ground_state": ["The learned potential PET-MAD, first guess at the structure, which DFT may not use (43 atoms): 90 s on 4 vCPUs (AMD EPYC).", "r²SCAN+rVV10 single point, 3 runs (43 atoms): from 9 s (18 k-points) to 25 s (3×3×3 k-mesh, spin-polarised) on 16 vCPUs (Intel Xeon), summing to 58 s.", "r²SCAN+rVV10 relaxation, 5 runs (43 atoms): from 27 s (24 k-points, 11 steps) to 63 s (18 k-points, 16 steps) on 16 vCPUs, summing to 3.8 min.", "r²SCAN+rVV10 single point with band energies, 2 runs (43 atoms, 24 k-points): 19 s (bands at 66 k-points) and 48 s (bands at 105 k-points) on 16 vCPUs.", "r²SCAN+rVV10+SOC single point with band energies, 2 runs (43 atoms, 18 k-points): 35 s (with a search for the band edges over many further k-points) and 44 s (bands at 13 k-points) on 16 vCPUs (Intel Xeon).", "Together these used 2.0 vCPU-hours."]}}